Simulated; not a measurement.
{"formula": "PuRu3B2", "space_group": "P6/mmm", "property": "plasma frequency and Fermi velocity", "method": {"name": "r²SCAN", "program": "The DFT code and BoltzTraP2 26.3.1", "known_error": "In our tests on 28 metals, its plasma frequencies missed the measured ones by 13% in the median and were mostly too high, most of all in the magnets Fe and FeSn, at 1.7 and 2.6 times the measured."}, "notes": ["BoltzTraP2 interpolated the bands from 528 irreducible k-points. The sums over the Fermi surface are at 300 K, without spin–orbit coupling. The plasma frequency is Drude's, unscreened. All electrons are taken to have one mean free path λ, which isn't calculated. Correlations that make electrons heavier are left out.", "In reality an actinide's 5f bands are much changed by spin–orbit coupling and by correlation, which are left out, so these figures are only a rough guide wherever those bands reach the Fermi level.", "These are the figures of the magnetic order that is given, and can change much with that order.", "The remaining notes are on the crystal's structure and ground state.", "A partly filled 5f shell has several states in r²SCAN, and a calculation can end in one that is up to 0.1 eV per atom above the lowest, with another gap and another ranking of the magnetic orders. In our tests, r²SCAN's volumes for metals with moments on plutonium ran from 6% too small to 10% too large.", "The ground state's moments on plutonium are the spins alone, without the orbital moments that spin–orbit coupling brings. The real moments on plutonium, and their order, may be quite different, and in many such metals they vanish.", "DFT can miss strong correlation in the 5f bands of plutonium, so the real states at the Fermi level may be quite different.", "r²SCAN can give a metal moments that are too large, or that the real one lacks, and can choose the wrong order."], "values": {"plasma_frequency_eV": 4.05, "rms_fermi_velocity_1e5_m_per_s": 3.11, "resistivity_times_mean_free_path_1e-16_ohm_m2": 11.3, "lowest_plasma_frequency_eV": 3.31, "highest_plasma_frequency_eV": 5.23, "resistivity_times_mean_free_path_along_best_axis_1e-16_ohm_m2": 6.97, "resistivity_times_mean_free_path_along_worst_axis_1e-16_ohm_m2": 16.4, "spin_polarisation_of_current_percent": -26}, "structure": {"cell": {"a": 5.538, "c": 2.95}, "sites": [["Pu", "1a", 0, 0, 0], ["Ru", "3g", 0.5, 0, 0.5], ["B", "2c", "1/3", "2/3", 0]], "relaxed_in": "r²SCAN", "starting_structure": "a calculated one from the Materials Project"}, "ground_state": {"method": "r²SCAN", "program": "dft", "energy_above_hull_meV_per_atom": 0, "magnetic_order": "ferromagnetic"}, "notes_on_the_results": {"notes": ["The plasma frequency is 3.31 eV in the ab plane and 5.23 along c, with a root mean square of 4.05.", "The resistivity times λ is 16.4 × 10⁻¹⁶ Ω m² in the ab plane and 6.97 along c, with a harmonic mean of 11.3.", "The mean plasma frequency is 2.47 eV for the majority spin and 3.21 eV for the minority spin, which add in squares. In these sums the two spins have 0.68 and 0.17 states per eV and atom, with root-mean-square velocities of 2.12 and 5.48 × 10⁵ m/s. With one relaxation time, the current's spin polarisation is 26%, in favour of the minority spin."]}, "run_times": {"this_property": ["r²SCAN single point with band energies (6 atoms, 1,377 k-points, bands at 108 k-points, spin-polarised): 66 s on 4 vCPUs (AMD EPYC).", "r²SCAN single point with band energies, 4 runs (6 atoms, 1,377 k-points, spin-polarised): from 27 s (bands at 320 k-points) to 36 s (bands at 528 k-points) on 16 vCPUs (AMD EPYC), summing to 2.0 min.", "BoltzTraP2, band interpolation and Boltzmann transport, 3 runs (6 atoms, 14 bands): from 13 s (108 irreducible k-points) to 18 s (528 irreducible k-points) on 4 vCPUs (AMD EPYC), summing to 47 s.", "Together these used 40 vCPU-minutes."]}}